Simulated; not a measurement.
{"formula": "CsBrCl", "space_group": "I4/mmm", "property": "orbital make-up of the electronic states", "method": {"name": "r²SCAN+rVV10, with Löwdin's projections of the states", "program": "our DFT code", "known_error": "In our tests on 61 crystals, our DFT code and VASP agreed within 0.05 eV on a centre and 1 point on a share nine times in ten, but another choice of orbitals often changes a share by 10 to 60% of itself, and typically moves a centre by 0.1 eV, or by 0.3 for an early metal's d and 0.7 for a metal's p."}, "notes": ["Our DFT code projects the states on free atoms' orbitals, made orthogonal by Löwdin's method, and our own script averages over energy, so counts and shares are approximate.", "A shell's centre is the mean energy of the middle 80% of its filled states, over all its element's atoms, and its marks are the means around their 10% and 90% points. Its count includes its share of the bonds, so a formally empty shell has one too.", "Energies are from the valence-band top, and states are counted down to −17 eV. A shell may have gaps between its marks, so its centre is a mean and needn't be a level. Weight in a distant band can pull a mark far out, and the centre too.", "The shares of the highest filled and the lowest empty state are means over any states that are degenerate with them. Those within 0.3 eV can differ, since a flatter band nearby can outweigh that state.", "The rest of the states lies in shells that aren't named, such as most elements' outer s, or in no orbital, as between the atoms. Most metals' empty p shells aren't projected on, so their neighbours' counts and shares take in part of that weight.", "The empty d shell of Cs isn't projected on, so the other atoms' shares take in part of that weight.", "These states are calculated without spin–orbit coupling, which would split Br 4p and Cs 5p.", "The remaining notes are on the crystal's structure and ground state.", "The gap of a halide in r²SCAN+rVV10 is typically 25 to 35% too narrow, by our tests."], "values": {"filled_shells": {"Cs 5p": {"electrons_per_atom": 6.0, "centre_eV": -6.19, "lower_mark_eV": -6.4, "upper_mark_eV": -5.9}, "Br 4p": {"electrons_per_atom": 5.1, "centre_eV": -1.79, "lower_mark_eV": null, "upper_mark_eV": -0.3}, "Cl 3p": {"electrons_per_atom": 5.7, "centre_eV": -0.74, "lower_mark_eV": -1.9, "upper_mark_eV": -0.2}}, "shares_within_0.3_eV_of_the_valence_band_top_percent": {"Cl 3p": 62, "Br 4p": 35, "the rest": 3}, "shares_within_0.3_eV_of_the_conduction_band_bottom_percent": {"Br 4p": 76, "Cl 3p": 19, "the rest": 5}, "shares_of_the_highest_filled_state_percent": {"Cl 3p": 84, "Br 4p": 11, "the rest": 5}, "shares_of_the_lowest_empty_state_percent": {"Br 4p": 73, "Cl 3p": 16, "the rest": 11}}, "structure": {"cell": {"a": 4.718, "c": 21.381}, "sites": [["Cs", "4e", 0, 0, 0.1513], ["Br", "4e", 0, 0, 0.4427], ["Cl", "4e", 0, 0, 0.3108]], "relaxed_in": "r²SCAN+rVV10", "starting_structure": "a calculated one from the Alexandria database"}, "ground_state": {"method": "r²SCAN+rVV10", "program": "our DFT code", "energy_above_hull_meV_per_atom": 25, "magnetic_order": "none"}, "notes_on_the_results": {"notes": ["Part of Br 4p lies far down, among the s bands, which pull its lower mark down to −4.2 eV, so that isn't given as a value.", "The highest energy at which Cs 5p holds most of the states is −6.00 eV, and the next band begins 1.75 eV above that.", "The remaining notes are on the crystal's structure and ground state.", "The crystal's relaxation began in space group C2/m with 6 atoms in the primitive cell, and ended within 0.03 Å of the higher symmetry of space group I4/mmm."]}, "run_times": {"this_property": ["Our DFT code, r²SCAN+rVV10 single point with density of states (6 atoms, 6×6×6 k-mesh, 12×12×12 k-mesh for the density of states): 40 s on 16 vCPUs (Intel Xeon)."]}}